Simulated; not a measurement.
{"formula": "Ti2Ni2SnSb", "space_group": "I-42d", "property": "Mössbauer parameters", "of": {"nucleus": "119Sn"}, "method": {"name": "r²SCAN", "program": "dft", "known_error": "In our tests its isomer shifts missed 27 measured ones by 0.12 mm/s on average, and its splittings were typically a quarter off, and too large for tin(II)."}, "notes": ["The parameters are for atoms at rest. Velocities are for the γ ray of 23.87 keV. The splitting has the sign of eQVzz, for the excited level's tabulated quadrupole moment Q of −132 mb (Stone, IAEA, INDC(NDS)-0833, 2021).", "The isomer shift is against CaSnO₃ or SnO₂, from the density at the nucleus by a straight line that is fitted to the measured shifts of 27 sites. How well it ranks similar crystals hasn't been tested.", "Spin–orbit coupling is left out, which can move the gradients at and beside Sn and Sb. In our tests it moved some heavy elements' by next to nothing, and Bi's in Bi₂Se₃ by over half."], "structure": {"cell": {"a": 5.903, "c": 11.816}, "sites": [["Ti", "8c", 0, 0, 0.2479], ["Ni", "8d", 0.2546, 0.25, 0.125], ["Sn", "4a", 0, 0, 0], ["Sb", "4b", 0, 0, 0.5]], "relaxed_in": "r²SCAN", "starting_structure": "a guess, made by putting other elements into another crystal's structure, and relaxing or resizing it with learned potentials"}, "values": {"sites": {"Sn": {"isomer_shift_mm_per_s": 1.49, "quadrupole_splitting_mm_per_s": 0.06, "Vzz_1e21_V_per_m2": -0.7, "asymmetry": 0, "Vzz_axis": "along c"}}}, "ground_state": {"method": "r²SCAN", "program": "dft", "energy_above_hull_meV_per_atom": 10, "magnetic_order": "none"}, "notes_on_the_results": {"notes": ["By Löwdin's projections, Sn's valence shell holds 1.42 s and 3.38 p electrons, of which the p orbital along the axis of Vzz holds 1.13 electrons, and the two across it 1.13 each on average. These counts move charge from anions to cations, so they compare only between sites with like neighbours, and to about 0.03 electron. In our tests an imbalance of under 0.2 electron followed the gradient poorly. In a few test crystals an s electron was worth about +3.6 mm/s of shift, and a p electron −0.4."]}, "run_times": {"this_property": ["r²SCAN single point with electric field gradients (12 atoms, 972 k-points): 20 s on 16 vCPUs (AMD EPYC).", "r²SCAN single point with electric field gradients (12 atoms, 432 k-points): 45 s on 4 vCPUs (AMD EPYC).", "r²SCAN single point (12 atoms, 432 k-points): 62 s on 4 vCPUs (AMD EPYC).", "Together these used 12 vCPU-minutes."]}}